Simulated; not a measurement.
{"guest": "Zr", "face": "TiN(100)", "about": "Zr in place of Ti, from the face inwards. That bears on whether it gathers at the face of a growing film of TiN, or is buried in it.", "method": "Plane-wave PAW DFT in VASP 6.6.1, with its usual datasets at 450 eV. rev-vdW-DF2 made the structures, from the proposals of the learned potential PET-MAD. RPBE, BEEF-vdW and r²SCAN+rVV10 are single points on those, with all lengths scaled to each one's own lattice. The face is an ideal one, in a small cell with no other defect, and energies are electronic unless they say otherwise. The slab is Ti48N48, 10.6 Å thick with its lowest 32 atoms held, in a cell of 0.72 nm² by 24.1 Å. Its k-mesh is 3×3 for structures and 4×4 shifted for energies, which are extrapolated from a Gaussian smearing of 0.2 eV, and have a dipole correction. The slab's runs have no spin, and each state was tested for a magnet from one start in rev-vdW-DF2. Against rev-vdW-DF2's, lengths are +1.1% in RPBE, +0.6% in BEEF-vdW, +0.0% in r²SCAN+rVV10. The guest is counted from solid Zr, and the atom that it replaces from solid Ti, which needn't be in equilibrium with this compound.", "search": "One Ti atom was replaced in each of 3 of its planes. At each site, PET-MAD relaxed 32 starts up to 1.5 Å off the site, and DFT the lowest one or two that stayed within 2.4 Å of it and left the other atoms on theirs. Any structure in which whole planes of the film had slid was set aside, even if lower, since these values are for the unfaulted film. The guest may be lower between the atoms, on top of the face, or where a neighbour has filled the site, none of which is sought here, and nor is any barrier.", "known_errors": ["Our check against measurements, mostly quoted ones, had only lone atoms in pure metals, with no halogen and only two on a lattice site. It added the interstitials' zero-point energies. For the deepest H's energy against the enthalpy of solution in the bulk, in 14 cases (H), rev-vdW-DF2 was off by a mean 0.11 eV (24% of their mean size), and by 21% in the changes between them, which met our mark. The first figure is 42% in RPBE, 52% in BEEF-vdW and 23% in r²SCAN+rVV10. For the face's state against the deepest, beside the enthalpy of segregation, in 15 cases (C, S, Si and H), rev-vdW-DF2 was off by a mean 0.29 eV (23% of their mean size), and by 56% in the changes between them, which missed our mark. The first figure is 25% in RPBE, 25% in BEEF-vdW and 30% in r²SCAN+rVV10. Those on a lattice site were off by 0.70 eV (50%) and 0.75 eV (79%), against measurements that we had marked beforehand as weak.", "In random samples, the differences between a case's states and tops moved by a mean 0.01 eV (1% of their mean size) and at most 0.10 eV, in 174 cases, with two more k-points each way in rev-vdW-DF2. Lone atoms' formation energies then moved by a mean 0.01 eV (1% of their mean size) and at most 0.14 eV, in 171 cases. The Bader charges' grid wasn't tested.", "Our DFT code, a second code with its own datasets, differed on the energies between states and tops by a mean 0.02 eV (1% of their mean size) and at most 0.14 eV, in 122 cases, and in r²SCAN+rVV10 by a mean 0.02 eV (1% of their mean size) and at most 0.15 eV, in 122 cases. It didn't repeat the formation energies.", "On lattice sites, a larger slab moved those differences in rev-vdW-DF2 by a mean 0.11 eV (13% of their mean size) and at most 0.53 eV, in 18 cases, and the formation energies by a mean 0.09 eV (5% of their mean size) and at most 0.59 eV, in 20 cases.", "Between the atoms, a larger slab moved those differences in rev-vdW-DF2 by a mean 0.08 eV (4% of their mean size) and at most 0.37 eV, in 9 cases, and the formation energies by a mean 0.05 eV (4% of their mean size) and at most 0.20 eV, in 9 cases.", "With three times the starts, on the same potential, 1 of 119 states and 1 of 15 tops were new or over 0.05 eV lower."], "sites": [{"site_under_the_outermost_atoms_Å": 0.2, "the_guest_lies": "in the site", "formation_energy_eV": {"rev-vdW-DF2": -0.05, "RPBE": -0.12, "BEEF-vdW": -0.09, "r²SCAN+rVV10": -0.07, "range": "0.07 eV, of values near zero", "signs": "agree"}, "energy_over_that_at_4.2_Å_eV": {"rev-vdW-DF2": -0.58, "RPBE": -0.56, "BEEF-vdW": -0.56, "r²SCAN+rVV10": -0.64, "range": "0.08 eV, 14% of their mean size", "signs": "agree"}, "in_rev-vdW-DF2": {"move_off_the_site_Å": 0.18, "height_over_the_clean_face's_outermost_atoms_Å": 0.0, "nearest_neighbours_Å": {"N": [2.12, 2.18, 2.18, 2.18, 2.18], "Ti": [3.06, 3.06, 3.06, 3.06, 3.06, 3.06, 3.06, 3.06]}, "bader_charge_e": 2.03, "largest_move_of_a_film_atom_Å": 0.08, "it_and_its_neighbours_Å": "Zr 0.00 0.00 0.00; N 0.00 0.00 -2.12; N -2.18 0.00 0.04; N 0.00 -2.18 0.04; N 0.00 2.18 0.04; N 2.18 0.00 0.04; Ti -2.12 0.00 -2.20; Ti 0.00 -2.12 -2.20; Ti 0.00 2.12 -2.20; Ti 2.16 -2.16 -0.17; Ti -2.16 -2.16 -0.17; Ti 2.16 2.16 -0.17; Ti -2.16 2.16 -0.17; Ti 2.12 0.00 -2.20"}}, {"site_under_the_outermost_atoms_Å": 2.2, "the_guest_lies": "in the site", "formation_energy_eV": {"rev-vdW-DF2": 0.73, "RPBE": 0.63, "BEEF-vdW": 0.67, "r²SCAN+rVV10": 0.77, "range": "0.14 eV, 20% of their mean size", "signs": "agree"}, "energy_over_that_at_4.2_Å_eV": {"signs": "agree"}, "in_rev-vdW-DF2": {"move_off_the_site_Å": 0.04, "height_over_the_clean_face's_outermost_atoms_Å": -2.17, "nearest_neighbours_Å": {"N": [2.18, 2.18, 2.18, 2.18, 2.19, 2.27], "Ti": [2.96, 2.96, 2.96, 2.96, 2.99, 2.99, 2.99, 2.99, 3.01, 3.01, 3.01, 3.01]}, "bader_charge_e": 1.84, "largest_move_of_a_film_atom_Å": 0.11, "it_and_its_neighbours_Å": "Zr 0.00 0.00 -2.17; N 0.00 2.18 -2.12; N 2.18 0.00 -2.12; N -2.18 0.00 -2.12; N 0.00 -2.18 -2.12; N 0.00 0.00 -4.35; N 0.00 0.00 0.11; Ti 0.00 2.14 -0.12; Ti 2.14 0.00 -0.13; Ti -2.14 0.00 -0.12; Ti 0.00 -2.14 -0.13; Ti 0.00 2.14 -4.26; Ti 2.14 0.00 -4.26; Ti -2.14 0.00 -4.26; Ti 0.00 -2.14 -4.26; Ti 2.13 2.13 -2.19; Ti -2.13 2.13 -2.19; Ti 2.13 -2.13 -2.19; Ti -2.13 -2.13 -2.19"}}, {"site_under_the_outermost_atoms_Å": 4.2, "the_guest_lies": "in the site", "formation_energy_eV": {"rev-vdW-DF2": 0.54, "RPBE": 0.44, "BEEF-vdW": 0.47, "r²SCAN+rVV10": 0.56, "range": "0.12 eV, 24% of their mean size", "signs": "agree"}, "in_rev-vdW-DF2": {"move_off_the_site_Å": 0.01, "height_over_the_clean_face's_outermost_atoms_Å": -4.24, "nearest_neighbours_Å": {"N": [2.18, 2.18, 2.18, 2.18, 2.19, 2.2], "Ti": [2.99, 2.99, 2.99, 2.99, 3.02, 3.02, 3.02, 3.02, 3.05, 3.05, 3.05, 3.05]}, "bader_charge_e": 1.93, "largest_move_of_a_film_atom_Å": 0.1, "it_and_its_neighbours_Å": "Zr 0.00 0.00 -4.24; N 0.00 2.18 -4.28; N -2.18 0.00 -4.28; N 2.18 0.00 -4.28; N 0.00 -2.18 -4.28; N 0.00 0.00 -6.43; N 0.00 0.00 -2.04; Ti 0.00 2.14 -2.15; Ti -2.14 0.00 -2.15; Ti 2.14 0.00 -2.15; Ti 0.00 -2.14 -2.15; Ti 2.14 2.14 -4.22; Ti 2.14 -2.14 -4.22; Ti -2.14 2.14 -4.22; Ti -2.14 -2.14 -4.22; Ti 0.00 2.14 -6.40; Ti 2.14 0.00 -6.40; Ti -2.14 0.00 -6.40; Ti 0.00 -2.14 -6.40"}}], "run_times": ["rev-vdW-DF2 single points on a crystal at several volumes in VASP, 3 runs (2 atoms): 289 to 539 s each on 16 vCPUs (AMD EPYC, Intel Xeon).", "RPBE single points on a crystal at several volumes in VASP, 3 runs (2 atoms): 38 to 63 s each on 16 vCPUs (AMD EPYC, Intel Xeon).", "BEEF-vdW single points on a crystal at several volumes in VASP, 3 runs (2 atoms): 356 to 542 s each on 16 vCPUs (AMD EPYC, Intel Xeon).", "r²SCAN+rVV10 single points on a crystal at several volumes in VASP, 3 runs (2 atoms): 128 to 272 s each on 16 vCPUs (AMD EPYC).", "a search with the learned potential PET-MAD, 4 runs (96 atoms): 42 to 62 s each on 16 vCPUs (AMD EPYC, Intel Xeon).", "rev-vdW-DF2 relaxation of a slab in VASP, with the learned potential PET-MAD choosing the steps, 5 runs (96 atoms): 2,217 to 4,215 s each on 16 vCPUs (AMD EPYC).", "rev-vdW-DF2 single point on a slab in VASP, with Bader's charges by critic2, 4 runs (96 atoms): 823 to 1,869 s each on 16 vCPUs (AMD EPYC, Intel Xeon).", "RPBE, BEEF-vdW and r²SCAN+rVV10 single points on a slab in VASP, 4 runs (96 atoms): 6,501 to 8,806 s each on 16 vCPUs (AMD EPYC, Intel Xeon).", "rev-vdW-DF2 test for spin in VASP, 4 runs (96 atoms): 2,930 to 18,191 s each on 16 vCPUs (AMD EPYC, Intel Xeon)."]}